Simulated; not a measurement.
{"formula": "Ni3VO4(AsO4)", "space_group": "C2/m", "property": "band gap and magnetic moments under pressure", "method": {"name": "r²SCAN+U (U = 2.4 eV on Ni and 1 eV on V), from cells of slightly less and more volume with the shape and atoms relaxed, at 0 K", "program": "dft", "known_error": "In our tests of r²SCAN on nine mostly stiff crystals without moments, the gap's dE/d ln V was on average 1.0 eV from the measured one and its dE/dP 7 meV per GPa, though a soft crystal's error per GPa can be many times that, and those tests say nothing of a magnet's slopes."}, "notes": ["The remaining notes are on the crystal's structure and ground state.", "In our tests on oxides of divalent Mn or Ni, the gap in r²SCAN with a U was mostly too narrow, by up to 1.8 eV.", "r²SCAN+U can choose the wrong magnetic order, or give one to a crystal that really has none."], "caution": "Some of these results are doubtful; see the notes after them.", "structure": {"cell": {"a": 11.34, "b": 5.923, "c": 8.205, "beta": 89.98}, "sites": [["Ni", "2a", 0, 0, 0], ["Ni", "2d", 0, 0.5, 0.5], ["Ni", "8j", 0.1319, 0.2493, 0.7473], ["V", "4i", 0.377, 0, 0.8823], ["As", "4i", 0.1251, 0, 0.383], ["O", "4i", 0.0036, 0, 0.2509], ["O", "4i", 0.247, 0, 0.2647], ["O", "4i", 0.2493, 0, 0.771], ["O", "4i", 0.4987, 0, 0.2536], ["O", "8j", 0.1181, 0.2659, 0.9977], ["O", "8j", 0.1212, 0.2363, 0.4981]], "relaxed_in": "r²SCAN+U (U = 2.4 eV on Ni and 1 eV on V)", "starting_structure": "a calculated one from the Materials Project"}, "values": {"gap_slope_with_pressure_meV_per_GPa": -8.1, "gap_slope_with_log_volume_eV": 1.19, "least_direct_gap_slope_with_log_volume_eV": 0.75, "log_moment_slope_with_log_volume": 0.05, "hydrostatic_bulk_modulus_GPa": 147}, "ground_state": {"method": "r²SCAN+U", "program": "dft", "energy_above_hull_meV_per_atom": 0, "band_gap_eV": 2.88, "magnetic_order": "antiferromagnetic"}, "notes_on_the_results": {"notes": ["With 2% less and more volume (steps of 0.02 in ln V), and the shape and atoms relaxed, in the same magnetic order, the pressure changes by +3.05 and −2.82 GPa, which is a bulk modulus of 147 GPa. Each 1% of volume changes a by 0.30%, b by 0.37% and c by 0.33%, and the angles too.", "The r²SCAN+U gap changes by −25 meV when squeezed and by +22 meV when stretched, so dE/d ln V is 1.19 eV and dE/dP is −8.1 meV per GPa.", "The least direct gap changes by −16 meV when squeezed and by +14 meV when stretched, so its dE/d ln V is 0.75 eV and its dE/dP is −5.1 meV per GPa.", "The integral of the spin density's size, which is 0.45 μB per atom, changes by −0.10% when squeezed and by +0.10% when stretched, so d ln m/d ln V is 0.05.", "A slope of under 1 eV in the volume is within the method's error, so even its sign is unsure."]}, "run_times": {"this_property": ["r²SCAN+U relaxation in a fixed cell, 9 runs (52 atoms, 80 k-points, spin-polarised): from 2.0 min (2 steps) to 5.0 min (5 steps) on 16 vCPUs, summing to 35 min.", "r²SCAN+U single point with band energies, 3 runs (52 atoms, 80 k-points, bands at 87 k-points, spin-polarised): 78 s to 1.9 min each on 16 vCPUs (AMD EPYC), summing to 5.0 min.", "Together these used 11 vCPU-hours."]}}